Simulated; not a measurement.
{"formula": "Cu7GaSi2", "space_group": "I4/mmm", "property": "plasma frequency and Fermi velocity", "method": {"name": "r²SCAN", "program": "The DFT code and BoltzTraP2 26.3.1", "known_error": "In our tests on 28 metals, its plasma frequencies missed the measured ones by 13% in the median and were mostly too high, most of all in the magnets Fe and FeSn, at 1.7 and 2.6 times the measured."}, "notes": ["BoltzTraP2 interpolated the bands from 387 irreducible k-points. The sums over the Fermi surface are at 300 K, without spin–orbit coupling. The plasma frequency is Drude's, unscreened. All electrons are taken to have one mean free path λ, which isn't calculated. Correlations that make electrons heavier are left out."], "values": {"plasma_frequency_eV": 7.12, "rms_fermi_velocity_1e5_m_per_s": 9.63, "resistivity_times_mean_free_path_1e-16_ohm_m2": 9.72, "lowest_plasma_frequency_eV": 4.8, "highest_plasma_frequency_eV": 8.04, "resistivity_times_mean_free_path_along_best_axis_1e-16_ohm_m2": 7.66, "resistivity_times_mean_free_path_along_worst_axis_1e-16_ohm_m2": 21.1}, "structure": {"cell": {"a": 3.975, "c": 16.596}, "sites": [["Cu", "2a", 0, 0, 0], ["Cu", "4d", 0, 0.5, 0.25], ["Cu", "8g", 0, 0.5, 0.0941], ["Ga", "2b", 0, 0, 0.5], ["Si", "4e", 0, 0, 0.1694]], "relaxed_in": "r²SCAN", "starting_structure": "a calculated one from the Alexandria database"}, "ground_state": {"method": "r²SCAN", "program": "dft", "energy_above_hull_meV_per_atom": 75, "magnetic_order": "none"}, "notes_on_the_results": {"notes": ["The plasma frequency is 8.04 eV in the ab plane and 4.80 along c, with a root mean square of 7.12. On their own k-mesh, these sums have 0.27 states per eV and atom at the Fermi level.", "The resistivity times λ is 7.66 × 10⁻¹⁶ Ω m² in the ab plane and 21.1 along c, with a harmonic mean of 9.72."]}, "run_times": {"this_property": ["r²SCAN single point with band energies (10 atoms, 400 k-points, bands at 65 k-points): 11 s on 4 vCPUs (AMD EPYC).", "r²SCAN single point with band energies, 4 runs (10 atoms, 400 k-points): from 9 s (bands at 157 k-points) to 15 s (bands at 320 k-points) on 16 vCPUs (AMD EPYC), summing to 50 s.", "BoltzTraP2, band interpolation and Boltzmann transport, 3 runs (10 atoms, 6 bands): from 11 s (65 irreducible k-points) to 12 s (387 irreducible k-points) on 4 vCPUs (Intel Xeon), summing to 35 s.", "Together these used 16 vCPU-minutes."]}}